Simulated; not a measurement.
{"formula": "Ba3Au2Zn", "space_group": "Pnma", "property": "Mössbauer parameters", "of": {"nucleus": "197Au"}, "method": {"name": "r²SCAN", "program": "dft", "known_error": "Those of linear gold(I) were 11 to 38% too small, and those of square-planar gold(III) up to 1.9 mm/s off, most of all where the measured one is near zero."}, "notes": ["Spin–orbit coupling is left out, which can move the gradients at and beside Au. In our tests it moved some heavy elements' by next to nothing, and Bi's in Bi₂Se₃ by over half.", "The line was fitted to shifts from −1.47 to +2.45 mm/s, so one outside that range may be further off."], "values": {"sites": {"Au1": {"isomer_shift_mm_per_s": null, "quadrupole_splitting_mm_per_s": -1.65, "Vzz_1e21_V_per_m2": -15.3, "asymmetry": 0.36, "Vzz_axis": "towards a neighbouring Zn"}, "Au2": {"isomer_shift_mm_per_s": null, "quadrupole_splitting_mm_per_s": 1.74, "Vzz_1e21_V_per_m2": 15.0, "asymmetry": 0.79, "Vzz_axis": "at 84° to its shortest bond (to Zn)"}}}, "structure": {"cell": {"a": 13.182, "b": 4.56, "c": 13.851}, "sites": [["Ba", "4c", 0.0576, 0.25, 0.1214], ["Ba", "4c", 0.2071, 0.25, 0.8071], ["Ba", "4c", 0.3727, 0.25, 0.0567], ["Au", "4c", 0.3053, 0.25, 0.4801], ["Au", "4c", 0.4726, 0.25, 0.8142], ["Zn", "4c", 0.1158, 0.25, 0.3627]], "relaxed_in": "r²SCAN", "starting_structure": "a calculated one from the Alexandria database"}, "ground_state": {"method": "r²SCAN", "program": "dft", "energy_above_hull_meV_per_atom": 16, "magnetic_order": "none"}, "notes_on_the_results": {"notes": ["The parameters are for atoms at rest. Velocities are for the γ ray of 77.3 keV. The splitting has the sign of eQVzz, for the ground level's tabulated quadrupole moment Q of +547 mb (Stone, IAEA, INDC(NDS)-0833, 2021). A site's number counts its element's sites in the structure's order.", "At Au1 the isomer shift comes out as +7.07 mm/s.", "At Au2 the isomer shift comes out as +6.16 mm/s.", "By Löwdin's projections in the DFT code, Au1's d orbitals hold 9.71 electrons, and dxy + dx²−y² − (dxz + dyz)/2 − dz² is 0.00, with z along the axis of Vzz; Au2's d orbitals hold 9.73 electrons, and dxy + dx²−y² − (dxz + dyz)/2 − dz² is −0.01, with z along the axis of Vzz. These counts move charge from anions to cations, so they compare only between sites with like neighbours, and to about 0.03 electron. A positive imbalance makes Vzz more positive, but uneven p orbitals, which aren't counted, often outweigh it.", "The isomer shift is against a source in Pt, from the density at the nucleus by a straight line that is fitted to the measured shifts of 12 sites. It misses those by nearly a fifth of their range, so the shift isn't given as a value."]}, "run_times": {"this_property": ["r²SCAN single point with electric field gradients (24 atoms, 264 k-points): 76 s on 16 vCPUs (Intel Xeon).", "r²SCAN single point with electric field gradients on a coarser k-mesh as a check (24 atoms, 108 k-points): 48 s on 4 vCPUs (Intel Xeon).", "r²SCAN single point (24 atoms, 108 k-points): 35 s on 16 vCPUs (AMD EPYC).", "Together these used 33 vCPU-minutes."]}}